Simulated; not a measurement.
{"step": "Me-amd* + HCOOH* → HMe-amd* + HCOO*", "abbreviations": {"HMe-amd": "N,N'-dimethylacetamidine, C4H10N2", "Me-amd": "N,N'-dimethylacetamidinate, C4H9N2"}, "face": "Ru(10-11)", "about": "Part of a network of reactions for the thermal atomic layer deposition of Ru on itself. The slab was cut from the crystal at rev-vdW-DF2's lattice (a = 2.711, c = 4.276 Å), and is 6.5 Å thick, with its lowest 50% of atoms held. In rev-vdW-DF2 its surface energy is 10% above that of the lowest face that was tried, (0001). In rev-vdW-DF2's tests of this slab with Cl, CO and an adatom, a finer k-mesh than the energies' moved an energy of adsorption by up to 0.02 eV (1.0%), a wider cell (where the site was the same) by 0.008 eV (0.4%), and more held layers by 0.09 eV (4.8%), where the percentages are of those energies' mean size.", "method": "Plane-wave PAW DFT in our DFT code. rev-vdW-DF2 made the structures and vibrations, from starts that learned potentials proposed, and r²SCAN+rVV10, optB88-vdW and RPBE are single points on those structures. optB88-vdW is close kin to rev-vdW-DF2, so their agreement shows little, and RPBE has no dispersion, so it binds large fragments too weakly. A star marks what is adsorbed. Each fragment is alone in its cell on a clean face, where a film that grows is crowded and rough. Energies are electronic, with no zero-point energy unless they say so. The slab is Ru56, with its lowest 28 atoms held, in a cell of 0.93 nm² by 25 Å, with a dipole correction. Its k-mesh is 2×2 shifted for structures and 3×3 for energies, which are extrapolated from a Gaussian smearing of 0.2 eV. Each energy had a search for lower electronic states. rev-vdW-DF2's also tested for a magnet, and the other methods have spin only where it found one. Wavenumbers are with the slab held still, so by the reduced mass the stretch of a bond to one of its atoms is too low, by up to about half where that atom is much the lighter. Reactants and products are each at their lowest found, and apart, from runs that aren't among those timed here. Atoms count as bonded within 1.22 times the sum of their covalent radii plus 0.1 Å, and hollows of different stacking aren't told apart.", "search": "The learned potential PET-MAD began 18 scans and 40 guesses with the bonds half made, and refined the lowest, which it also tried at 24 other places. Another learned potential climbed from 32 copies of the lowest tops. DFT tried 3 of the lowest paths, and a lower one may exist. Moves between sites and conformers are taken to be faster than the step. One calculator jumped between all these structures, which is the likely cause of any warning on its trajectory's energy.", "known_errors": ["Against 15 barriers of small molecules on Ru, Rh, Ir and NiAl, derived from measurements (three are those of functionals that match molecular beams, one of them RPBE), the mean absolute error was 0.41 eV (46% of the mean size) in rev-vdW-DF2, 0.50 (55%) in r²SCAN+rVV10, 0.35 (39%) in optB88-vdW and 0.16 (18%) in RPBE. On average rev-vdW-DF2 put the 7 from the gas 0.56 eV (77%) too low, the 5 splittings on the surface 0.29 eV (31%) too low and the 3 recombinations 0.28 eV (22%) too high. In rev-vdW-DF2, 29 differences between them of over 0.2 eV (0.87 on average) were 58% off, and 86% had the right sign. So rev-vdW-DF2 missed our pass mark (0.2 eV and 25%, with differences under 50% off and 85% right in sign). RPBE met it. Trends between faces are barely tested. No measured case had a halogen, a precursor or a large ligand, or was on Mo or a silicide.", "A random 162 steps were searched again on PET-MAD alone, about three times as hard and from another seed. In rev-vdW-DF2 its top was over 0.1 eV lower (about 14% of a typical barrier) in 24, and that much higher in 11. Only 10 of the lower ones were converged saddles that lead to the products, and those were at most 0.5 eV lower.", "As a test of the program alone, VASP made r²SCAN+rVV10 single points on the same structures for 1099 steps of smaller fragments without spin. Its barriers differed from our DFT code's by a mean 0.004 eV (0.6% of their mean size), and by at most 0.03."], "outcome": "The top is a saddle that was converged on DFT's forces, with a negative curvature along its mode. DFT relaxations from its two sides gave the structures before and after it. Those could stop at 0.05 eV/Å, so either may be a shelf and no true minimum.", "top_above_the_reactants_eV": {"rev-vdW-DF2": 0.56, "r²SCAN+rVV10": 0.62, "optB88-vdW": 0.52, "RPBE": 0.56, "range": "0.10 eV, 18% of their mean size (0.10 eV without RPBE)"}, "reaction_energy_eV": {"rev-vdW-DF2": -0.56, "r²SCAN+rVV10": -0.52, "optB88-vdW": -0.65, "RPBE": -0.96, "range": "0.44 eV, 65% of their mean size (0.13 eV without RPBE)", "signs": "agree"}, "rates": {"about": "By transition-state theory, at kT/h over the highest in free energy of the top and the two sides, with no tunnelling, diffusion or count of equivalent paths. Where two fragments meet, a constant is per site, and is to be multiplied by both coverages. The adsorbate's atoms vibrate harmonically on a rigid slab, with imaginary modes and those under 50 cm⁻¹ raised to that, which understates the entropy of what is loosely bound.", "°C": [200, 300, 400], "forward": {"rev-vdW-DF2_zero_point_change_to_the_top_eV": -0.06, "rev-vdW-DF2_prefactor_over_the_top_at_300_°C_per_s": "5.8e+12", "log10_rate_constant_per_s": {"rev-vdW-DF2": [7.4, 8.4, 9.0], "r²SCAN+rVV10": [6.7, 7.8, 8.5], "optB88-vdW": [7.8, 8.7, 9.3], "RPBE": [7.4, 8.4, 9.0], "range": [1.1, 0.9, 0.8], "range_without_RPBE": [1.1, 0.9, 0.8]}}, "backward": {"rev-vdW-DF2_zero_point_change_to_the_top_eV": -0.13, "rev-vdW-DF2_prefactor_over_the_top_at_300_°C_per_s": "1.0e+12", "log10_rate_constant_per_s": {"rev-vdW-DF2": [1.5, 3.4, 4.7], "r²SCAN+rVV10": [1.2, 3.1, 4.5], "optB88-vdW": [1.0, 2.9, 4.3], "RPBE": [-2.7, -0.1, 1.7], "range": [4.2, 3.5, 3.0], "range_without_RPBE": [0.5, 0.5, 0.4]}}}, "in_rev-vdW-DF2": {"apart": {"Me-amd*": "N to 2 Ru (×2); C to 2 Ru", "HCOOH*": "O to 2 Ru; C to 1 Ru; O to 1 Ru", "HMe-amd*": "N to 2 Ru; C to 1 Ru; N to 1 Ru", "HCOO*": "O to 1 Ru (×2)"}, "along_the_path": {"before": {"eV_against_the_top_on_the_structures_mesh": -0.31, "parting_O19–H20_Å": 0.99, "forming_N11–H20_Å": 2.28, "bonded": "N to 2 Ru (×2); C to 2 Ru; O to 1 Ru (×2); C to 1 Ru"}, "top": {"eV_against_the_top_on_the_structures_mesh": 0.0, "parting_O19–H20_Å": 1.05, "forming_N11–H20_Å": 1.63, "bonded": "N to 2 Ru; C to 1 Ru (×2); N to 1 Ru; O to 1 Ru (×2)"}, "after": {"eV_against_the_top_on_the_structures_mesh": -0.71, "parting_O19–H20_Å": 1.82, "forming_N11–H20_Å": 1.04, "bonded": "N to 2 Ru; C to 1 Ru (×2); N to 1 Ru; O to 1 Ru (×2)"}}, "at_the_top": {"bonds_to_the_slab_Å": {"N5–Ru(s)": [2.07, 2.13], "C6–Ru(s)": [2.24], "N11–Ru(s)": [2.13], "O16–Ru(s)": [2.04], "C17–Ru(s)": [2.17], "O19–Ru(s)": [2.19]}, "own_bonds_Å": {"C1–N5": 1.48, "N5–C6": 1.46, "C6–C7": 1.52, "C6–N11": 1.42, "N11–C12": 1.47, "O16–C17": 1.32, "C17–O19": 1.4}, "bader_charge_e": -1.12, "bader_charges_e": {"C1": 0.3, "N5": -0.98, "C6": 0.54, "C7": 0.01, "N11": -1.02, "C12": 0.3, "O16": -1.07, "C17": 1.02, "O19": -1.04}, "work_function_eV": {"clean": 5.2, "with_it": 4.11}, "d_band_centre_of_the_bonded_atoms_when_clean_eV": -1.38, "largest_move_of_a_slab_atom_Å": 0.17, "wavenumbers_cm-1": "279i 91 112 136 150 157 175 189 202 208 249 256 293 311 323 336 346 354 467 503 542 581 589 727 806 872 984 996 1011 1030 1049 1067 1072 1081 1120 1160 1168 1206 1253 1341 1378 1381 1404 1406 1413 1416 1426 1435 1439 2125 2850 2900 2904 2942 2949 2973 2990 2996 3025 3026", "structure_Å": "C1 0.00 0.00 2.64; H2 -0.91 0.13 3.25; H3 0.31 0.98 2.26; H4 0.81 -0.40 3.28; N5 -0.23 -0.90 1.49; C6 -0.63 -2.25 1.84; C7 -1.60 -2.37 3.01; H8 -2.37 -1.59 2.93; H9 -2.10 -3.34 3.01; H10 -1.07 -2.25 3.98; N11 0.43 -3.19 1.76; C12 0.36 -4.38 2.62; H13 -0.51 -5.03 2.39; H14 1.28 -4.96 2.47; H15 0.31 -4.09 3.68; O16 3.47 -4.21 2.04; C17 3.78 -2.93 1.96; H18 4.75 -2.61 2.37; O19 2.77 -2.00 2.26; H20 1.84 -2.47 2.13; Ru(s) 0.96 -0.58 -0.25; Ru(s) -1.69 -0.52 0.08; Ru(s) -1.61 -3.28 0.11; Ru(s) 1.02 -3.31 -0.28; Ru(s) 3.31 -4.69 0.06; Ru(s) 3.30 -1.85 0.13"}}, "run_times": ["a search for a fragment's poses with the learned potential PET-MAD (71 atoms): 918 s on 16 vCPUs (Intel Xeon).", "a search for a step's saddles with the learned potential PET-MAD (76 atoms): 1,560 s on 16 vCPUs (AMD EPYC).", "rev-vdW-DF2 search for a saddle and its ends in our DFT code, with the learned potential PET-MAD choosing the steps, 2 runs (76 atoms): 260 to 663 s each on 16 vCPUs (AMD EPYC, Intel Xeon).", "rev-vdW-DF2 relaxation of a slab in our DFT code (56 atoms): 27 s on 16 vCPUs (AMD EPYC).", "rev-vdW-DF2 single point on a slab in our DFT code, with a search for lower electronic states, 3 runs (56 to 76 atoms): 19 to 430 s each on 16 vCPUs (AMD EPYC).", "r²SCAN+rVV10 single point on a slab in our DFT code, with a search for lower electronic states, 2 runs (56 to 76 atoms): 107 to 278 s each on 16 vCPUs (AMD EPYC, Intel Xeon).", "optB88-vdW single point on a slab in our DFT code, with a search for lower electronic states, 2 runs (56 to 76 atoms): 46 to 68 s each on 16 vCPUs (AMD EPYC, Intel Xeon).", "RPBE single point on a slab in our DFT code, with a search for lower electronic states, 2 runs (56 to 76 atoms): 29 to 43 s each on 16 vCPUs (AMD EPYC).", "searches for saddles and their ends with a learned potential, and not DFT (76 atoms): 25 s on one shared H100.", "rev-vdW-DF2 force constants of an adsorbate by finite differences in our DFT code, 4 runs (76 atoms): 547 to 957 s each on 16 vCPUs (AMD EPYC, Intel Xeon)."]}